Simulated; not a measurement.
{"formula": "SrCaCu2F8", "space_group": "I-4", "property": "relaxed structure and formation energy", "method": {"name": "r²SCAN", "program": "dft", "known_error": "On oxides and halides in our tests, it missed measured formation enthalpies by 0.07 eV per atom and volumes by 1% on average. Its competing phases and elements may have used one too. Put on one zero, their energies agreed within 0.13 meV per atom in nine of ten, but about one magnetic run in fifty ended in another state."}, "notes": ["A learned potential took the relaxation's first steps, and DFT finished it. No distortion of lower symmetry was looked for, except any that an order of spins or orbitals brings, so the crystal may be unstable against one.", "The hull is built from a list of measured and predicted phases of these elements, in the same method. Most of those were relaxed by a learned potential and then loosely by DFT, which in a few left the potential's cell as it was.", "In our tests the cohesive energies of 22 transition metals missed by 0.4 eV per atom on average, and a compound carries its elements' errors in proportion.", "A label such as Cu1 counts that element's sites, in the structure's order.", "The formation energy is relative to fcc Sr (ferromagnetic in r²SCAN, unlike the real metal; the moments lower that metal by about 8 meV per Sr atom), fcc Ca, fcc Cu and F₂ molecules.", "Our list of phases has no other structure of this formula, so none was compared.", "r²SCAN can choose the wrong magnetic order, or give one to a crystal that really has none."], "caution": "Some of these results are doubtful; see the notes after them.", "structure": {"cell": {"a": 5.539, "c": 10.559}, "sites": [["Sr", "2a", 0, 0, 0], ["Ca", "2c", 0, 0.5, 0.25], ["Cu", "2b", 0, 0, 0.5], ["Cu", "2d", 0, 0.5, 0.75], ["F", "8g", 0.1286, 0.2946, 0.4405], ["F", "8g", 0.1558, 0.7864, 0.8034]], "relaxed_in": "r²SCAN", "before_relaxation": {"source": "a calculated one from the Alexandria database", "space_group": "I-4", "cell": {"a": 5.589, "c": 10.855}, "sites": [["Sr", "2a", 0, 0, 0], ["Ca", "2c", 0, 0.5, 0.25], ["Cu", "2b", 0, 0, 0.5], ["Cu", "2d", 0, 0.5, 0.75], ["F", "8g", 0.1316, 0.2928, 0.4388], ["F", "8g", 0.1576, 0.7867, 0.8053]]}}, "values": {"formation_energy_eV_per_atom": -2.978, "energy_above_hull_meV_per_atom": 80, "cohesive_energy_eV_per_atom": 4.54, "band_gap_eV": 1.91, "gap_is_direct": false, "least_direct_gap_eV": 1.99, "density_g_per_cm3": 4.17, "volume_Å3_per_atom": 13.5, "magnetic_order": "ferrimagnetic", "kind_of_order_is_decided_in_this_method": true, "net_moment_μB_per_formula_unit": 0.0, "dimensions_of_bonding": 3, "is_polar": false, "nearest_neighbours_Å": {"Cu–F": 1.89, "Ca–F": 2.31, "Sr–F": 2.43}, "neighbours": {"Sr": "8 F (4 at 2.43 and 4 at 2.54 Å) [SrF₈ triangular dodecahedron]", "Ca": "8 F (4 at 2.31 and 4 at 2.42 Å) [CaF₈ triangular dodecahedron]", "Cu1": "4 F at 1.89 Å [CuF₄, with angles of 96 and 141°]", "Cu2": "4 F at 1.89 Å [CuF₄, with angles of 95 and 145°]", "F1": "1 Cu at 1.89 Å, 1 Ca at 2.42 Å and 1 Sr at 2.43 Å", "F2": "1 Cu at 1.89 Å, 1 Ca at 2.31 Å and 1 Sr at 2.54 Å"}, "shortest_distances_of_other_pairs_Å": {"Sr–Ca": 3.83, "Sr–Cu": 3.83, "Ca–Cu": 3.83, "Cu–Cu": 3.83}, "lowest_mixture_of_other_formulas": [{"formula": "CaCuF4", "space_group": "I4/mcm", "share_of_atoms": 0.5, "formation_energy_eV_per_atom": -3.06, "structure_is_from": "the Materials Project"}, {"formula": "SrCuF4", "space_group": "I4/mcm", "share_of_atoms": 0.5, "formation_energy_eV_per_atom": -3.055, "structure_is_from": "the Materials Project"}], "energy_above_that_mixture_meV_per_atom": 80}, "notes_on_the_results": {"notes": ["Through its 8 F, Sr shares edges with 4 Ca, and corners with 8 Cu. Through its 8 F, Ca shares edges with 4 Sr, and corners with 8 Cu. Through its 4 F, each Cu shares corners with 4 Sr and 4 Ca.", "Its opposed Cu moments are equal, as in an antiferromagnet, and it counts as ferrimagnetic only because no symmetry relates their sites.", "The band gap runs from the top of the valence bands at Γ in the spin of the negative moments to the bottom of the conduction bands at the zone-boundary point k = (0, 0, 1) in the other. The least direct gap within one spin lies at the zone-boundary point k = (0, 0, 1). Here k is in the reciprocal axes of the conventional cell.", "Without a U, the gap in r²SCAN of a compound with moments on an open d shell can be several times too narrow."]}, "run_times": {"relaxation_and_ground_state": ["The learned potential PET-MAD, first guess at the structure, which DFT may not use (12 atoms): 12 s on 4 vCPUs (Intel Xeon).", "r²SCAN single point, 8 runs: from 8 s (12 atoms, 4×4×4 k-mesh, light settings) to 35 s (12 atoms, 256 k-points, spin-polarised) on 4 vCPUs (AMD EPYC), summing to 2.8 min.", "r²SCAN single point, 5 runs (spin-polarised): from 11 s (24 atoms, 32 k-points, light settings) to 56 s (24 atoms, 128 k-points) on 16 vCPUs (AMD EPYC), summing to 1.8 min.", "r²SCAN relaxation (12 atoms, 4×4×4 k-mesh, spin-polarised, 5 steps): 12 s on 16 vCPUs (AMD EPYC).", "r²SCAN single point with band energies, 2 runs (12 atoms, 256 k-points, spin-polarised): 14 s (bands at 6 k-points) and 21 s (bands at 81 k-points) on 16 vCPUs (AMD EPYC).", "Together these used 53 vCPU-minutes."]}}